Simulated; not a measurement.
{"formula": "Ag3FeBr6", "space_group": "P2_1", "property": "electric field gradients and quadrupole couplings", "method": {"name": "r²SCAN+U+rVV10 (U = 2.5 eV on Fe)", "program": "dft", "known_error": "In our tests on 74 crystals, none a known magnet or with a U, 83 quadrupole couplings lay typically 10% from the measured ones, but small ones can be far off, and in four salts with nearly degenerate d orbitals Fe's Mössbauer splittings were mostly 1.6 to 3 times too large."}, "notes": ["The gradients are for atoms at rest. Vzz is the tensor's principal value of largest size. A coupling is the size of eQVzz/h, for the isotope's tabulated quadrupole moment Q (Stone, IAEA, INDC(NDS)-0833, 2021). A site's number counts its element's sites in the structure's order.", "The gradients are those of the magnetic state, whose order, uneven filling of the orbitals or slight distortion can give a site a gradient or an asymmetry that the structure's symmetry forbids. Where it makes a site's atoms differ, the largest is given. An NQR line leaves out the hyperfine field of that order, which would split it.", "The remaining notes are on the crystal's structure and ground state.", "In our tests on five chlorides and bromides, the gap in r²SCAN with a U was up to 1.5 eV too narrow.", "r²SCAN+U+rVV10 can choose the wrong magnetic order, or give one to a crystal that really has none."], "caution": "Some of these results are doubtful; see the notes after them.", "structure": {"cell": {"a": 9.317, "b": 5.643, "c": 10.947, "beta": 107.5}, "sites": [["Ag", "2a", 0.1377, 0.2007, 0.5373], ["Ag", "2a", 0.1501, 0.6883, 0.8002], ["Ag", "2a", 0.3796, 1, 0.7519], ["Fe", "2a", 0.319, 0.945, 0.2061], ["Br", "2a", 0.1425, 0.1986, 0.795], ["Br", "2a", 0.1661, 0.6883, 0.0537], ["Br", "2a", 0.178, 0.6956, 0.5536], ["Br", "2a", 0.1788, 0.2126, 0.2921], ["Br", "2a", 0.4733, 0.7291, 0.383], ["Br", "2a", 0.4739, 1.1467, 0.102]], "relaxed_in": "r²SCAN+U+rVV10 (U = 2.5 eV on Fe)", "starting_structure": "a calculated one from the Alexandria database"}, "values": {"sites": {"Ag1": {"Vzz_1e21_V_per_m2": 2.59, "asymmetry": 0.39}, "Ag2": {"Vzz_1e21_V_per_m2": 6.42, "asymmetry": 0.18}, "Ag3": {"Vzz_1e21_V_per_m2": 7.6, "asymmetry": 0.45}, "Fe": {"Vzz_1e21_V_per_m2": -1.67, "asymmetry": 0.36}, "Br1": {"Vzz_1e21_V_per_m2": 19.0, "asymmetry": 0.75, "Vzz_axis": "at 31° to its shortest bond (to Ag)", "isotope": "79Br", "quadrupole_coupling_size_MHz": 142, "highest_NQR_line_MHz": 77.1}, "Br2": {"Vzz_1e21_V_per_m2": 23.1, "asymmetry": 0.43, "Vzz_axis": "at 16° to its shortest bond (to Fe)", "isotope": "79Br", "quadrupole_coupling_size_MHz": 172, "highest_NQR_line_MHz": 88.8}, "Br3": {"Vzz_1e21_V_per_m2": 11.2, "asymmetry": 0.29, "Vzz_axis": "at 76° to its shortest bond (to Ag)", "isotope": "79Br", "quadrupole_coupling_size_MHz": 83.6, "highest_NQR_line_MHz": 42.4}, "Br4": {"Vzz_1e21_V_per_m2": 22.2, "asymmetry": 0.34, "Vzz_axis": "towards a neighbouring Fe", "isotope": "79Br", "quadrupole_coupling_size_MHz": 166, "highest_NQR_line_MHz": 84.5}, "Br5": {"Vzz_1e21_V_per_m2": -20.4, "asymmetry": 0.56, "Vzz_axis": "at 88° to its shortest bond (to Fe)", "isotope": "79Br", "quadrupole_coupling_size_MHz": 153, "highest_NQR_line_MHz": 80.2}, "Br6": {"Vzz_1e21_V_per_m2": 19.6, "asymmetry": 0.92, "Vzz_axis": "at 18° to its shortest bond (to Fe)", "isotope": "79Br", "quadrupole_coupling_size_MHz": 147, "highest_NQR_line_MHz": 82.9}}}, "ground_state": {"method": "r²SCAN+U+rVV10", "program": "dft", "energy_above_hull_meV_per_atom": 50, "magnetic_order": "antiferromagnetic"}, "notes_on_the_results": {"notes": ["By Löwdin's projections, Br2's p orbital along the axis of Vzz holds 1.70 electrons, and the two across it 1.88 each on average; Br4's p orbital along the axis of Vzz holds 1.71 electrons, and the two across it 1.89 each on average; Br5's p orbital along the axis of Vzz holds 1.92 electrons, and the two across it 1.77 each on average. These counts move charge from anions to cations, so they compare only between sites with like neighbours, and to about 0.03 electron. In our tests an imbalance of under 0.2 electron followed the gradient poorly.", "Where the asymmetry is near 1, Vzz's sign and axis say little.", "The remaining notes are on the crystal's structure and ground state.", "The crystal's relaxation moved far from the starting structure."]}, "run_times": {"this_property": ["r²SCAN+U+rVV10 single point with electric field gradients (20 atoms, 72 k-points, spin-polarised): 2.1 min on 16 vCPUs (Intel Xeon).", "r²SCAN+U+rVV10 single point (20 atoms, 72 k-points, spin-polarised): 4.2 min on 16 vCPUs (Intel Xeon).", "Together these used 1.7 vCPU-hours."]}}